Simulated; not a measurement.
{"material": "amorphous SiO₂/largely crystalline HfO₂ with an oxide layer of 75% Zr and 25% Dy", "family": "dipole layers between amorphous silica and largely crystalline hafnia", "design": {"dopant": "Dy", "codopant": "Zr", "share": 75}, "added_cations_1e14_per_cm2": {"Dy": 1.81, "Zr": 5.44}, "method": "Learned potentials made this structure. NEP89 quenched the two films, and PET-MAD relaxed them, and then, with every mass set to 25 u, melted the middle of the stack at 5000 K, held it at 3200 K for 4.5 ps, cooled it to 1400 K in 9 ps and then to 100 K, and relaxed it. r²SCAN in our DFT code at 500 eV (PAW, Γ point, dipole correction) then relaxed it for up to 12 steps, towards 0.12 eV/Å. Atoms tagged 0 stayed where the potentials put them, and those tagged 2 moved as one body. The undoped stacks' and crystalline oxides' values were calculated beforehand in our DFT code, with the same PAW files. A threshold shift is the vacuum step of a blank, which is the same stack with a layer of HfO₂, less this stack's. The learned potential is poor for open 4f shells, so it melted Y in place of Dy, and only the DFT relaxation tells the two apart. There Dy is trivalent, with its 4f electrons held in the core, so their levels are left out of the gap.", "check_against_measurements": "This method missed its check: for six elements, differences between mean shifts were 0.32 V off, where 0.25 was allowed and predicting no change gives 0.44. That supports a large change's direction, and not its size. The other quantities are unchecked. Measured with Dy alone, in other stacks: about −0.25 V from a 1 nm cap, of which an unknown share reached the interface (Van Elshocht et al., Journal of Vacuum Science and Technology B 27, 209, 2009). No measured shift was compared for Zr.", "limits": "There is no silicon channel, gate metal or fixed charge, and the layer was put at the interface by hand. The potentials have no explicit long-range electrostatics. PET-MAD's energies favour large dipoles more than r²SCAN's do, so it probably exaggerates differences between layers. The slab's free faces can set its gap. The melt's height is fixed by an assumed volume for each oxide, which the added thickness mostly repeats.", "note": "This is one small glass. Its step scatters from glass to glass by 0.6 to 1.2 V, depending on the layer, so only the mean of many is a prediction. A state's shares are as our DFT code divides it among the atoms, and another division would give other shares.", "caution": "Some of these results are doubtful; see the notes after them.", "zero_of_the_shifts": "The blank only adds HfO₂ to HfO₂, which should shift nothing, yet its vacuum step lies 0.26 ± 0.05 V from that of the stack with no layer, for an unknown cause. So the zero of these shifts is unsure by about that much, and those from the blank were mostly more negative than the measured ones. This layer's mean shift is negative from the blank and positive from the stack with no layer, so the calculation doesn't show which way it moves a threshold.", "threshold_shift_of_all_cells_V": {"mean": -0.199, "standard_error": 0.063, "cells": 128, "mean_from_the_stack_with_no_layer": 0.065}, "r2SCAN": {"vacuum_step_hafnia_less_silica_eV": -1.265, "slab_gap_eV": 4.297, "highest_filled_state_shares": {"O": 0.95, "Si": 0.0, "Hf": 0.05, "Zr": 0.0, "Dy": 0.0}, "lowest_empty_state_shares": {"O": 0.41, "Si": 0.0, "Hf": 0.45, "Zr": 0.04, "Dy": 0.09}, "threshold_shift_V": -0.411, "largest_force_left_eV_per_angstrom": 0.114, "dopants": {"Dy": {"effective_coordination_number": 5.35, "oxygen_bond_angstrom": 2.29, "share_of_its_oxygens_on_Si": 0.36, "share_of_its_oxygens_on_Hf": 0.55}, "Zr": {"effective_coordination_number": 4.86, "oxygen_bond_angstrom": 2.049, "share_of_its_oxygens_on_Si": 0.35, "share_of_its_oxygens_on_Hf": 0.52}}, "Si_O_Si_bridges": 43, "oxygens_on_one_Si": 10, "O_O_bonds": 0}, "structure_from_the_learned_potentials": {"cell_angstrom": [10.5, 10.5, 29.0], "elements": "O O O O Si O O Si Si Si O O Si O O O O Si Si O O O O O Si Si O Si O O O O O Si Si Si O Si Si Si Si O O O O O O Si O O O O O O O O O O Si Si Si O O Si O O Si O O O Si O O O Hf O O Hf O O O Hf O O Hf O Hf Hf O O O O Hf Hf Hf O O O Hf Hf O O O O O O O Hf Hf Hf Hf O O Hf Hf O O O O Hf O O Hf Hf O Hf O Hf O O O Hf O O O O O O Hf O O O O O O Zr O Zr O O O Zr Dy Zr O O O O O O Zr O O O O Dy Zr", "tags": "01001011111001110110111010011010100000000111001001101010000100000110111021211212122221222112111221122222221111111222111112112112121212122222121111111111111111111111111", "positions_angstrom": [[6.782, 2.084, 7.358], [10.258, 8.091, 10.246], [2.41, 1.189, 8.155], [6.141, 0.869, 5.118], [0.901, 7.215, 11.136], [6.708, 7.78, 6.386], [5.15, 7.697, 11.859], [10.43, 0.726, 11.418], [10.226, 5.098, 9.657], [6.584, 8.518, 11.686], [1.156, 4.025, 12.828], [4.824, 8.987, 5.239], [7.979, 6.825, 6.805], [4.995, 1.947, 11.855], [4.416, 6.107, 9.947], [1.018, 5.838, 10.283], [10.348, 5.186, 8.04], [2.473, 0.341, 9.575], [8.806, 7.497, 9.714], [9.706, 1.882, 7.76], [1.401, 0.808, 10.709], [1.313, 10.31, 14.499], [8.875, 5.918, 10.104], [5.014, 4.557, 7.555], [4.7, 0.356, 11.658], [10.426, 5.354, 6.424], [1.465, 5.712, 5.973], [10.223, 3.595, 12.176], [2.177, 9.322, 9.132], [2.702, 5.34, 8.25], [10.139, 3.736, 10.525], [10.083, 3.88, 5.868], [8.962, 4.295, 12.968], [9.359, 0.531, 8.595], [7.016, 2.098, 5.745], [4.957, 0.007, 5.846], [5.346, 5.989, 5.296], [6.513, 0.741, 8.215], [1.21, 9.049, 7.878], [5.143, 7.518, 5.906], [9.977, 2.309, 6.214], [7.519, 8.174, 10.42], [7.313, 8.062, 13.038], [0.283, 6.989, 12.585], [9.336, 6.486, 5.929], [7.905, 10.429, 8.234], [3.926, 0.28, 10.235], [2.366, 6.455, 7.123], [0.948, 1.643, 5.879], [6.12, 10.058, 11.599], [6.166, 1.5, 9.618], [7.331, 5.355, 6.994], [10.178, 10.016, 12.484], [8.602, 1.874, 5.405], [4.336, 3.527, 9.753], [1.222, 7.476, 7.669], [6.362, 3.542, 5.345], [3.753, 7.246, 6.769], [2.174, 0.802, 6.559], [3.876, 6.78, 11.339], [5.979, 4.816, 6.275], [10.334, 9.829, 8.154], [5.356, 10.391, 7.444], [4.13, 4.898, 8.871], [1.809, 9.721, 6.531], [2.495, 7.649, 11.213], [5.549, 2.726, 10.509], [3.577, 0.885, 5.739], [9.378, 0.711, 10.19], [6.922, 2.463, 14.902], [10.266, 10.1, 14.131], [8.545, 7.534, 8.124], [7.692, 5.547, 22.055], [8.703, 4.501, 18.967], [2.44, 6.666, 22.352], [2.006, 9.168, 19.314], [9.434, 0.814, 14.803], [9.442, 1.414, 22.353], [9.456, 8.328, 18.247], [7.69, 8.073, 21.863], [7.293, 6.741, 17.909], [4.19, 4.082, 23.452], [4.182, 2.826, 21.869], [5.94, 8.038, 23.815], [2.44, 1.417, 22.353], [6.643, 8.124, 15.619], [5.942, 6.664, 22.347], [4.189, 9.331, 23.45], [2.443, 5.232, 23.882], [4.721, 6.176, 15.922], [7.384, 2.082, 18.024], [0.687, 8.072, 21.866], [7.814, 7.74, 19.654], [2.754, 0.184, 18.202], [4.11, 3.026, 19.539], [5.943, 5.23, 23.876], [0.688, 2.823, 21.871], [5.823, 7.029, 20.094], [6.269, 0.383, 18.494], [5.941, 1.415, 22.352], [9.441, 2.787, 23.824], [2.438, 8.039, 23.821], [5.94, 10.479, 23.878], [2.441, 10.481, 23.88], [4.19, 0.3, 22.06], [7.69, 2.822, 21.868], [4.554, 9.777, 18.886], [8.423, 8.413, 16.466], [8.403, 4.957, 17.052], [0.835, 2.339, 19.728], [3.964, 8.087, 19.82], [7.264, 9.588, 19.504], [2.785, 3.179, 15.494], [0.69, 9.328, 23.451], [7.691, 9.327, 23.449], [9.441, 10.477, 23.88], [3.8, 10.344, 12.85], [7.624, 10.355, 16.858], [9.01, 6.434, 15.849], [7.644, 3.054, 19.77], [9.536, 6.849, 20.278], [7.691, 0.298, 22.062], [4.786, 2.916, 15.924], [5.475, 5.651, 17.979], [9.44, 8.036, 23.818], [0.714, 7.564, 19.3], [2.423, 6.825, 20.269], [7.692, 4.081, 23.448], [1.236, 1.536, 17.943], [9.44, 5.23, 23.878], [2.574, 1.416, 20.201], [0.691, 4.079, 23.455], [9.383, 1.911, 20.17], [5.939, 2.79, 23.82], [5.949, 1.653, 20.175], [0.691, 0.296, 22.06], [0.693, 5.545, 22.062], [2.439, 2.79, 23.825], [9.442, 6.664, 22.349], [4.182, 8.075, 21.866], [4.47, 0.992, 15.578], [4.19, 5.549, 22.061], [4.809, 3.762, 14.077], [9.536, 3.41, 16.478], [2.052, 5.71, 15.304], [2.971, 7.253, 16.341], [3.765, 8.184, 14.626], [3.248, 10.165, 14.727], [9.598, 8.759, 14.822], [2.704, 9.355, 16.692], [10.126, 1.996, 12.352], [6.766, 3.761, 13.245], [1.719, 4.233, 17.083], [8.332, 1.737, 16.1], [3.983, 4.167, 17.649], [6.843, 5.61, 13.832], [4.349, 1.673, 18.069], [6.528, 4.369, 16.744], [2.041, 3.844, 19.305], [3.739, 5.767, 12.599], [2.764, 4.508, 13.864], [4.036, 7.087, 18.096], [6.593, 3.722, 11.234], [5.776, 4.232, 19.532], [1.348, 6.534, 17.705], [8.989, 6.626, 13.635], [5.597, 7.189, 14.334]]}, "structure_after_r2SCAN": {"cell_angstrom": [10.5, 10.5, 29.0], "elements": "O O O O Si O O Si Si Si O O Si O O O O Si Si O O O O O Si Si O Si O O O O O Si Si Si O Si Si Si Si O O O O O O Si O O O O O O O O O O Si Si Si O O Si O O Si O O O Si O O O Hf O O Hf O O O Hf O O Hf O Hf Hf O O O O Hf Hf Hf O O O Hf Hf O O O O O O O Hf Hf Hf Hf O O Hf Hf O O O O Hf O O Hf Hf O Hf O Hf O O O Hf O O O O O O Hf O O O O O O Zr O Zr O O O Zr Dy Zr O O O O O O Zr O O O O Dy Zr", "tags": "01001011111001110110111010011010100000000111001001101010000100000110111021211212122221222112111221122222221111111222111112112112121212122222121111111111111111111111111", "positions_angstrom": [[6.782, 2.084, 7.358], [10.325, 8.07, 10.2], [2.41, 1.189, 8.155], [6.141, 0.869, 5.118], [0.958, 7.193, 11.103], [6.708, 7.78, 6.386], [5.202, 7.735, 11.77], [10.465, 0.692, 11.383], [10.248, 5.081, 9.652], [6.645, 8.54, 11.646], [1.259, 3.977, 12.693], [4.824, 8.987, 5.239], [7.979, 6.825, 6.805], [4.998, 1.94, 11.815], [4.47, 6.106, 9.914], [1.053, 5.804, 10.269], [10.348, 5.186, 8.04], [2.504, 0.323, 9.554], [8.859, 7.499, 9.701], [9.706, 1.882, 7.76], [1.44, 0.78, 10.691], [1.342, 10.202, 14.37], [8.916, 5.926, 10.128], [5.014, 4.557, 7.555], [4.742, 0.344, 11.593], [10.426, 5.354, 6.424], [1.465, 5.712, 5.973], [10.297, 3.545, 12.119], [2.202, 9.309, 9.112], [2.702, 5.34, 8.25], [10.169, 3.694, 10.473], [10.083, 3.88, 5.868], [9.048, 4.257, 12.906], [9.359, 0.531, 8.595], [7.016, 2.098, 5.745], [4.957, 0.007, 5.846], [5.346, 5.989, 5.296], [6.513, 0.741, 8.215], [1.21, 9.049, 7.878], [5.143, 7.518, 5.906], [9.977, 2.309, 6.214], [7.588, 8.219, 10.387], [7.356, 8.011, 12.977], [0.354, 6.985, 12.553], [9.336, 6.486, 5.929], [7.905, 10.429, 8.234], [3.978, 0.265, 10.166], [2.366, 6.455, 7.123], [0.948, 1.643, 5.879], [6.183, 10.084, 11.577], [6.17, 1.501, 9.608], [7.331, 5.355, 6.994], [10.187, 9.943, 12.385], [8.602, 1.874, 5.405], [4.312, 3.522, 9.748], [1.222, 7.476, 7.669], [6.362, 3.542, 5.345], [3.753, 7.246, 6.769], [2.174, 0.802, 6.559], [3.939, 6.791, 11.3], [5.979, 4.816, 6.275], [10.334, 9.829, 8.154], [5.356, 10.391, 7.444], [4.13, 4.898, 8.871], [1.809, 9.721, 6.531], [2.55, 7.626, 11.158], [5.546, 2.731, 10.477], [3.577, 0.885, 5.739], [9.391, 0.728, 10.18], [6.992, 2.368, 14.776], [10.295, 9.988, 14.025], [8.545, 7.534, 8.124], [7.702, 5.381, 21.858], [8.698, 4.379, 18.795], [2.45, 6.5, 22.154], [2.028, 9.048, 19.167], [9.481, 0.714, 14.682], [9.452, 1.249, 22.156], [9.47, 8.238, 18.116], [7.7, 7.907, 21.666], [7.322, 6.613, 17.743], [4.2, 3.916, 23.254], [4.192, 2.66, 21.671], [5.95, 7.873, 23.617], [2.45, 1.251, 22.156], [6.648, 8.008, 15.529], [5.952, 6.499, 22.149], [4.199, 9.166, 23.252], [2.453, 5.066, 23.684], [4.707, 6.047, 15.746], [7.372, 1.975, 17.844], [0.697, 7.907, 21.668], [7.827, 7.608, 19.484], [2.763, 0.066, 18.055], [4.108, 2.911, 19.37], [5.953, 5.065, 23.678], [0.698, 2.657, 21.673], [5.825, 6.878, 19.9], [6.275, 0.252, 18.302], [5.951, 1.249, 22.154], [9.451, 2.622, 23.626], [2.448, 7.873, 23.624], [5.95, 10.313, 23.681], [2.451, 10.315, 23.682], [4.2, 0.134, 21.862], [7.7, 2.657, 21.67], [4.561, 9.672, 18.71], [8.432, 8.314, 16.346], [8.403, 4.855, 16.882], [0.826, 2.193, 19.53], [3.968, 7.974, 19.635], [7.248, 9.445, 19.31], [2.834, 3.089, 15.36], [0.7, 9.162, 23.253], [7.701, 9.161, 23.251], [9.451, 10.312, 23.683], [3.81, 10.285, 12.734], [7.659, 10.25, 16.704], [9.07, 6.339, 15.729], [7.646, 2.931, 19.591], [9.548, 6.694, 20.089], [7.701, 0.132, 21.864], [4.817, 2.808, 15.826], [5.476, 5.545, 17.832], [9.45, 7.87, 23.62], [0.727, 7.446, 19.153], [2.445, 6.686, 20.078], [7.702, 3.915, 23.251], [1.227, 1.387, 17.756], [9.449, 5.064, 23.68], [2.579, 1.28, 20.006], [0.701, 3.914, 23.257], [9.38, 1.761, 19.974], [5.949, 2.624, 23.622], [5.962, 1.506, 19.986], [0.701, 0.13, 21.863], [0.702, 5.379, 21.864], [2.449, 2.624, 23.628], [9.452, 6.498, 22.151], [4.192, 7.909, 21.668], [4.54, 0.882, 15.435], [4.2, 5.383, 21.863], [4.878, 3.684, 13.979], [9.586, 3.322, 16.354], [2.063, 5.603, 15.162], [2.975, 7.147, 16.179], [3.804, 8.106, 14.495], [3.279, 10.073, 14.608], [9.616, 8.657, 14.705], [2.72, 9.253, 16.544], [10.196, 1.954, 12.334], [6.825, 3.703, 13.177], [1.694, 4.133, 16.916], [8.388, 1.63, 15.975], [3.978, 4.085, 17.52], [6.909, 5.538, 13.78], [4.352, 1.59, 17.883], [6.528, 4.271, 16.589], [2.013, 3.706, 19.122], [3.86, 5.786, 12.571], [2.861, 4.434, 13.753], [4.062, 7.001, 17.911], [6.614, 3.719, 11.165], [5.785, 4.097, 19.368], [1.361, 6.426, 17.551], [9.031, 6.56, 13.542], [5.621, 7.096, 14.204]]}, "notes_on_the_results": {"known_limit": "Where our DFT code holds a lanthanide's 4f shell in the core, it uses pslibrary's PAW files with an added f projector. That projector was set by agreement with VASP, so a repeat in VASP isn't wholly independent. "}, "run_times": ["melt and quench of 2 cells with the learned potential PET-MAD, 64 runs (167 atoms): 2,020 to 5,222 s each on 4 vCPUs (AMD EPYC, Intel Xeon).", "r²SCAN relaxation in our DFT code, 128 runs (167 atoms): 122 to 805 s each on 16 vCPUs (AMD EPYC, Intel Xeon).", "HSE06 single point in our DFT code, 4 runs (167 atoms): 458 to 646 s each on 16 vCPUs (AMD EPYC)."]}